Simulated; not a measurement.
{"subject": "a clean grain boundary", "material": "Re (hcp)", "boundary": "(11-27)[1-100] symmetric tilt boundary", "method": "Plane-wave PAW DFT in our DFT code, at 0 K, without vibrations or spin–orbit coupling. The cell is a periodic bicrystal of 82 atoms, with two equivalent boundaries about 12 Å apart. r²SCAN relaxed its atoms (to 0.01 eV/Å, from a shaken start in place of the program's test for saddles) and its third vector, with the other two held at r²SCAN's bulk lattice. The boundary's energy is the bicrystal's excess over the perfect crystal, on the same k-points in the plane. The work of separation is the energy to part one boundary into two faces in the same repeat, so it has no plastic work and no larger reconstruction. The faces are as the cut leaves them, and may keep part of the boundary. r²SCAN relaxed the faces on a coarser mesh, and their energy is on the bicrystal's. The values in PBEsol and RPBE are single points on r²SCAN's structures, scaled evenly to each method's own bulk volume. The bicrystal's mesh has 64 k-points, a Gaussian smearing of 0.15 eV is extrapolated to none, and the smooth cutoff's middle is 450 eV in r²SCAN, 450 eV in PBEsol and 450 eV in RPBE. The search for lower electronic states was on for these energies.", "search": "Potentials only proposed the structures. 956 trials, many with annealing, varied the grains' slide and the boundary's number of atoms, in repeats of up to 2 coincidence cells. Most ran on the learned potential NEP89, and the learned potential PET-MAD ranked the best. The first two searches, which were independent, ended on the same energy. r²SCAN relaxed 4 candidates, and this is the lowest that ended soundly, or the simplest within 0.003 J/m² plus 0.7% of it. The cut is the weakest that the potential found among 81 flat and wavy ones, with the two weakest compared in r²SCAN.", "lab_check": "This sort missed its lab check, of clean boundaries in metals. The median of three of our higher-energy boundaries stood for a polycrystal. The energies were measured hot, and ours are at 0 K. Works of separation are unchecked.", "our_tests": "These are of samples from all our crystals. Of 62 boundaries searched again, about three times as long and from other seeds, 4 fell by 3 to 5% in energy and no other by over 1%. In 30, grains 1.7 times as thick changed the energy by 1.3% on average (at most 6.5%), and the excess volume by 0.03 Å (10% of its mean). Relaxing 13 again, with no symmetry and the program's own tolerances and test for saddles, left 12 within 0.5%, while one grain of the other transformed. On six, VASP's r²SCAN was within 3% of our DFT code's in the work of separation, and in the energy within 4%, or 0.003 J/m² for a twin of 0.02.", "doubts": ["Some of these results are doubtful; see the notes after them."], "geometry": {"relation": "The upper grain is the lower one turned by 180° about the boundary's normal.", "disorientation_deg": 50, "lower_grain's_directions": {"x": "[1-100]", "y": "[7 7 -14 -6]"}, "r²SCAN_lattice_constants_A": [2.758, 2.758, 4.462], "in_series": ["symmetric tilt about [1-100], at 50° (the tilt angle, which is 0° on (0001))"]}, "boundary_energy_J_m2": {"r²SCAN": 1.636, "PBEsol": 1.821, "RPBE": 1.592}, "work_of_separation_J_m2": {"r²SCAN": 5.43, "PBEsol": 5.73, "RPBE": 4.7}, "agreement": "The methods agree on the sign of the boundary's energy, and span 14% of r²SCAN's value. The methods agree on the sign of the work of separation, and span 19% of r²SCAN's value.", "r²SCAN_plain_faces": {"about": "r²SCAN relaxed the perfect crystal's slab, 14 Å thick or more and in its smallest repeat, at the flat cut on this plane that the potential found weakest. Where the grains' planes differ, it's the mean of their two slabs. The work to those faces is the work of that cleaving less the boundary's energy.", "work_of_cleaving_the_perfect_crystal_J_m2": 7.09, "work_of_separation_to_those_faces_J_m2": 5.45}, "r²SCAN_form": {"about": "A bond joins atoms within 3.32 Å. An atom is disturbed if its nearest shells, of twelve or more atoms, lie, as a root mean square, over a tenth of the shortest bond from their places in either grain. A hole's radius is the distance from its middle to the nearest nucleus. Counts are for one boundary.", "excess_volume_A3_per_A2": 0.22, "repeat_in_coincidence_cells": 1, "repeat's_area_A2": 50.8, "the_boundary's_plane_is": "a mirror", "disturbed_atoms_per_nm2": 37.4, "net_bonds_missing_per_nm2": 7.9, "bonds_cut_in_separation_per_nm2": 49.2, "shortest_distances_A": {"bicrystal": {"Re–Re": 2.45}, "bulk": {"Re–Re": 2.74}}, "roomiest_hole's_radius_A": {"bicrystal": 2.25, "bulk": 1.94}}, "r²SCAN_sites": {"about": "The 12 most disturbed of the boundary's unlike sites, and then the bulk's.", "columns": ["element", "height_over_the_boundary_A", "in_each_repeat", "bonds", "shortest_bond_A", "mean_bond_A", "voronoi_volume_A3", "bader_charge_e"], "rows": [["Re", 0.0, 1, 12, 2.7, 2.92, 17.4, 0.04], ["Re", 0.0, 1, 11, 2.5, 2.75, 14.7, -0.09], ["Re", 0.0, 1, 11, 2.6, 2.76, 15.3, -0.07], ["Re", 0.0, 1, 14, 2.7, 2.94, 17.2, 0.03], ["Re", 0.0, 1, 12, 2.54, 2.8, 15.5, -0.05], ["Re", 1.33, 2, 11, 2.62, 2.72, 14.9, -0.03], ["Re", 1.93, 2, 11, 2.6, 2.75, 15.3, 0.03], ["Re", 1.22, 2, 11, 2.45, 2.72, 14.5, -0.01], ["Re", 1.54, 2, 12, 2.57, 2.79, 15.3, 0.02], ["Re", 2.28, 2, 11, 2.5, 2.73, 14.8, -0.05], ["Re", 2.56, 2, 13, 2.62, 2.85, 15.6, -0.02], ["Re", 3.27, 2, 11, 2.63, 2.74, 15.0, -0.01], ["Re", "bulk", null, 12, 2.74, 2.75, 14.7, 0.0]]}, "r²SCAN_other_forms": [{"repeat_in_coincidence_cells": 1, "boundary_energy_J_m2": 1.729, "excess_volume_A3_per_A2": 0.26}, {"repeat_in_coincidence_cells": 2, "boundary_energy_J_m2": 1.779, "excess_volume_A3_per_A2": 0.26}], "r²SCAN_structure": {"about": "The relaxed bicrystal, in Cartesian Å. One boundary lies at z = 12.08, and the other at about 0.", "cell": [[4.777, 0.0, 0.0], [-2.389, 10.635, 0.0], [0.0, 0.0, 24.169]], "atoms": ["Re 0.53 10.19 0.00", "Re -0.49 5.08 0.00", "Re 0.47 0.58 0.00", "Re 2.02 6.56 0.00", "Re 2.77 2.31 0.00", "Re -0.33 7.66 1.22", "Re 0.47 2.92 1.33", "Re 2.07 8.83 1.54", "Re 2.78 4.21 1.93", "Re -0.51 10.20 2.28", "Re 0.49 5.47 2.40", "Re 4.27 0.83 2.56", "Re 2.77 6.68 2.96", "Re 2.01 2.01 3.27", "Re 0.41 7.99 3.64", "Re -0.39 3.32 3.85", "Re -2.00 9.23 4.18", "Re 1.99 4.52 4.52", "Re 0.45 10.45 4.86", "Re -0.39 5.79 5.01", "Re 0.39 1.10 5.23", "Re 2.02 7.04 5.60", "Re 2.78 2.37 5.85", "Re -0.39 8.27 6.24", "Re 0.36 3.59 6.49", "Re 2.00 9.53 6.85", "Re 2.78 4.84 7.08", "Re 1.94 0.19 7.23", "Re 0.39 6.12 7.57", "Re 4.39 1.41 7.91", "Re 2.77 7.32 8.23", "Re 1.98 2.64 8.44", "Re 0.38 8.62 8.82", "Re -0.38 3.95 9.12", "Re -1.88 9.80 9.53", "Re 1.90 5.16 9.69", "Re 2.90 0.44 9.81", "Re -0.39 6.43 10.16", "Re 0.31 1.80 10.55", "Re 1.92 7.71 10.76", "Re 2.72 2.97 10.86", "Re 1.86 0.45 12.08", "Re 2.88 5.55 12.08", "Re 1.92 10.05 12.08", "Re 0.37 4.07 12.08", "Re -0.38 8.33 12.08", "Re 2.72 2.97 13.31", "Re 1.92 7.71 13.41", "Re 0.31 1.80 13.62", "Re -0.39 6.43 14.01", "Re 2.90 0.44 14.36", "Re 1.90 5.16 14.48", "Re -1.88 9.80 14.64", "Re -0.38 3.95 15.05", "Re 0.38 8.62 15.35", "Re 1.98 2.64 15.72", "Re 2.77 7.32 15.94", "Re 4.39 1.41 16.26", "Re 0.39 6.12 16.60", "Re 1.94 0.19 16.94", "Re 2.78 4.84 17.09", "Re 2.00 9.53 17.32", "Re 0.36 3.59 17.68", "Re -0.39 8.27 17.93", "Re 2.78 2.37 18.32", "Re 2.02 7.04 18.57", "Re 0.39 1.10 18.94", "Re -0.39 5.79 19.16", "Re 0.45 10.45 19.31", "Re 1.99 4.52 19.65", "Re -2.00 9.23 19.99", "Re -0.39 3.32 20.31", "Re 0.41 7.99 20.53", "Re 2.01 2.01 20.90", "Re 2.77 6.68 21.21", "Re 4.27 0.83 21.61", "Re 0.49 5.47 21.77", "Re -0.51 10.20 21.89", "Re 2.78 4.21 22.24", "Re 2.07 8.83 22.63", "Re 0.47 2.92 22.84", "Re -0.33 7.66 22.95"]}, "notes_on_the_results": {"doubts": ["The grains are distorted even in their middles (an atom's neighbours lie up to 0.18 Å from their places), so the two boundaries interact. ", "Its other forms may differ from it only in their grains' thickness."]}, "run_times": ["search for the boundary's low forms, on the learned potential NEP89 (in LAMMPS) and the learned potential PET-MAD, 2 runs: 408 to 467 s each on 16 vCPUs (AMD EPYC, Intel Xeon).", "r²SCAN relaxation of the bulk, in our DFT code (2 atoms): 26 s on 16 vCPUs (AMD EPYC).", "r²SCAN relaxation of one form of the boundary, with single points of it and of the perfect crystal, in our DFT code, 3 runs (82 to 84 atoms): 561 to 611 s each on 16 vCPUs (AMD EPYC, Intel Xeon).", "r²SCAN relaxation of one form of the boundary, with single points of it and of the perfect crystal, in our DFT code (166 atoms): 871 s on 32 vCPUs (Intel Xeon).", "r²SCAN single points of the bicrystal and the perfect crystal, in our DFT code (82 atoms): 2,702 s on 16 vCPUs (AMD EPYC).", "search for the weakest cut, on the learned potential PET-MAD (82 atoms): 94 s on 16 vCPUs (AMD EPYC).", "r²SCAN relaxation and single point of the cleaved cell, in our DFT code, 2 runs (82 atoms): 5,371 to 13,644 s each on 16 vCPUs (Intel Xeon).", "PBEsol relaxation of the bulk, in our DFT code (2 atoms): 17 s on 16 vCPUs (AMD EPYC).", "PBEsol single points of the bicrystal and the perfect crystal, in our DFT code (82 atoms): 42 s on one H100.", "PBEsol single point of the cleaved cell, in our DFT code (82 atoms): 30 s on one H100.", "RPBE relaxation of the bulk, in our DFT code (2 atoms): 18 s on 16 vCPUs (AMD EPYC).", "RPBE single points of the bicrystal and the perfect crystal, in our DFT code (82 atoms): 39 s on one H100.", "RPBE single point of the cleaved cell, in our DFT code (82 atoms): 32 s on one H100.", "r²SCAN single points of the bicrystal and the perfect crystal, in our DFT code, 2 runs (84 to 166 atoms): 75 to 128 s each on one H100.", "search for the perfect crystal's weakest flat cut, on the learned potential PET-MAD (50 atoms): 35 s on 8 vCPUs (AMD EPYC).", "r²SCAN relaxation and single point of the cleaved cell, in our DFT code (50 atoms): 31 s on one H100."]}